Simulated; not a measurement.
{"formula": "C6H5CuN4O2S", "space_group": "P2_1/c", "property": "orbital make-up of the electronic states", "method": {"name": "r²SCAN+rVV10, with Löwdin's projections of the states", "program": "our DFT code", "known_error": "In our tests on 61 crystals, our DFT code and VASP agreed within 0.05 eV on a centre and 1 point on a share nine times in ten, but another choice of orbitals often changes a share by 10 to 60% of itself, and typically moves a centre by 0.1 eV, or by 0.3 for an early metal's d and 0.7 for a metal's p."}, "notes": ["Our DFT code projects the states on free atoms' orbitals, made orthogonal by Löwdin's method, and our own script averages over energy, so counts and shares are approximate.", "A shell's centre is the mean energy of the middle 80% of its filled states, over all its element's atoms, and its marks are the means around their 10% and 90% points. Its count includes its share of the bonds, so a formally empty shell has one too.", "Energies are from the valence-band top, and states are counted down to −12 eV. A shell may have gaps between its marks, so its centre is a mean and needn't be a level. Weight in a distant band can pull a mark far out, and the centre too.", "The shares of the highest filled and the lowest empty state are means over any states that are degenerate with them. Those within 0.3 eV can differ, since a flatter band nearby can outweigh that state.", "The rest of the states lies in shells that aren't named, such as most elements' outer s, or in no orbital, as between the atoms. Most metals' empty p shells aren't projected on, so their neighbours' counts and shares take in part of that weight.", "The remaining notes are on the crystal's structure and ground state.", "r²SCAN+rVV10 puts Cu's and Ag's filled d levels too high, so such a compound's gap is typically 0.6 to 1.1 eV too narrow, and can close."], "caution": "Some of these results are doubtful; see the notes after them.", "values": {"filled_shells": {"Cu 3d": {"electrons_per_atom": 9.7, "centre_eV": -1.45, "lower_mark_eV": -3.8, "upper_mark_eV": -0.5}, "C 2p": {"electrons_per_atom": 2.4, "centre_eV": -6.24, "lower_mark_eV": -10.2, "upper_mark_eV": -2.6}, "O 2p": {"electrons_per_atom": 4.4, "centre_eV": -4.81, "lower_mark_eV": -9.7, "upper_mark_eV": -2.6}, "N 2p": {"electrons_per_atom": 3.2, "centre_eV": -6.47, "lower_mark_eV": -9.9, "upper_mark_eV": -2.3}, "H 1s": {"electrons_per_atom": 0.5, "centre_eV": -7.81, "lower_mark_eV": -10.4, "upper_mark_eV": -5.0}, "S 3p": {"electrons_per_atom": 4.3, "centre_eV": -4.14, "lower_mark_eV": -8.0, "upper_mark_eV": -0.6}}, "shares_within_0.3_eV_of_the_valence_band_top_percent": {"Cu 3d": 57, "S 3p": 27, "N 2p": 11, "C 2p": 1, "the rest": 3}, "shares_within_0.3_eV_of_the_conduction_band_bottom_percent": {"O 2p": 40, "N 2p": 32, "C 2p": 24, "the rest": 3}, "shares_of_the_highest_filled_state_percent": {"Cu 3d": 56, "S 3p": 26, "N 2p": 13, "C 2p": 1, "the rest": 4}, "shares_of_the_lowest_empty_state_percent": {"O 2p": 39, "N 2p": 31, "C 2p": 25, "the rest": 4}}, "structure": {"cell": {"a": 5.901, "b": 13.992, "c": 10.413, "beta": 108.67}, "sites": [["Cu", "4e", 0.0736, 0.0694, 0.4355], ["C", "4e", 0.0113, 0.2225, 0.8827], ["C", "4e", 0.0792, 0.6298, 0.6097], ["C", "4e", 0.2076, 0.7154, 0.9877], ["C", "4e", 0.2394, 0.6161, 0.5415], ["C", "4e", 0.3037, 0.6955, 0.479], ["C", "4e", 0.5001, 0.5145, 0.1538], ["O", "4e", 0.4164, 0.1107, 0.0825], ["O", "4e", 0.5012, 0.7452, 0.8391], ["N", "4e", 0.0538, 0.7012, 0.0555], ["N", "4e", 0.1651, 0.2393, 0.8153], ["N", "4e", 0.3221, 0.0422, 0.3606], ["N", "4e", 0.4723, 0.6863, 0.4073], ["H", "4e", 0.0205, 0.5707, 0.6583], ["H", "4e", 0.2249, 0.1862, 0.7687], ["H", "4e", 0.2255, 0.1938, 0.3086], ["H", "4e", 0.2583, 0.6538, 0.9399], ["H", "4e", 0.3146, 0.5465, 0.5347], ["S", "4e", 0.2503, 0.0259, 0.6716]], "relaxed_in": "r²SCAN+rVV10", "starting_structure": "a measured one from the Crystallography Open Database"}, "ground_state": {"method": "r²SCAN+rVV10", "program": "our DFT code", "energy_above_hull_meV_per_atom": 360, "magnetic_order": "none"}, "notes_on_the_results": {"notes": ["What a shell has below the lowest energy that is counted, as in the 2s bands of N, O and F, is left out, so its count can be short. That limit may run through a band here, so the marks and centres of C 2p and H 1s may depend on it.", "The remaining notes are on the crystal's structure and ground state.", "Its volume ends 8% smaller than in the measured structure from which it began. The calculation leaves out thermal and zero-point expansion."]}, "run_times": {"this_property": ["Our DFT code, r²SCAN+rVV10 single point with density of states (76 atoms, 45 k-points, 240-point k-mesh for the density of states): 3.9 min on 16 vCPUs (AMD EPYC)."]}}